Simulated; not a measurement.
{"formula": "ZnTeO4", "space_group": "C2/c", "property": "spin–orbit splittings at the band edges", "method": {"name": "r²SCAN with spin–orbit coupling", "program": "dft", "known_error": "In our tests on 11 semiconductors with no atom heavier than tellurium, r²SCAN's split-off energies were typically 5% under the measured ones (in Carrier and Wei, arXiv:cond-mat/0403409), while its gaps are usually too narrow, and its spin splittings have had only one test against measurement (Sakano et al., arXiv:1205.3005)."}, "notes": ["The bands, and so the gap, were made self-consistent with spin–orbit coupling, with no atom moved.", "The crystal has an inversion, which with time reversal keeps every level twofold, so no band's spins are split.", "Coordinates of k are in the reciprocal axes of the conventional cell.", "The remaining notes are on the crystal's structure and ground state.", "The gap of an oxide of Zn, Cd, In or tetravalent Sn in r²SCAN is often half the real one."], "structure": {"cell": {"a": 6.039, "b": 11.619, "c": 5.019, "beta": 115.07}, "sites": [["Zn", "4e", 0, 0.2476, 0.25], ["Te", "4e", 0, 0.9275, 0.25], ["O", "8f", 0.182, 0.1874, 0.669], ["O", "8f", 0.1953, 0.0515, 0.1674]], "relaxed_in": "r²SCAN", "starting_structure": "a calculated one from the Alexandria database"}, "values": {"r²SCAN_gap_without_the_coupling_eV": 2.23, "r²SCAN_gap_with_the_coupling_eV": 2.23, "valence_top_at": "near k = (0, 0, 0.33)", "conduction_bottom_at": "Γ", "valence_spin_splitting_meV": 0, "valence_spin_splitting_coefficient_α_eV_Å": 0, "conduction_spin_splitting_meV": 0, "conduction_spin_splitting_coefficient_α_eV_Å": 0}, "ground_state": {"method": "r²SCAN", "program": "dft", "energy_above_hull_meV_per_atom": 86, "magnetic_order": "none"}, "notes_on_the_results": {"notes": ["Without the coupling, neither edge is a threefold level that lies clear of the other bands, so no split-off energy is given.", "The remaining notes are on the crystal's structure and ground state.", "The crystal lies 86 meV per atom above another structure of this formula, one built by analogy with a form of CuTeO₄, in space group Pbcn."]}, "run_times": {"this_property": ["r²SCAN+SOC single point with band energies (12 atoms, 63 k-points, with a search for the band edges over many further k-points): 11 s on 16 vCPUs (AMD EPYC)."]}}